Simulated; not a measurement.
{"formula": "SrCa4Zn5", "space_group": "P4/mmm", "property": "plasma frequency and Fermi velocity", "method": {"name": "r²SCAN", "program": "The DFT code and BoltzTraP2 26.3.1", "known_error": "In our tests on 28 metals, its plasma frequencies missed the measured ones by 13% in the median and were mostly too high, most of all in the magnets Fe and FeSn, at 1.7 and 2.6 times the measured."}, "notes": ["BoltzTraP2 interpolated the bands from 1368 irreducible k-points. The sums over the Fermi surface are at 300 K, without spin–orbit coupling. The plasma frequency is Drude's, unscreened. All electrons are taken to have one mean free path λ, which isn't calculated. Correlations that make electrons heavier are left out."], "structure": {"cell": {"a": 3.712, "c": 18.372}, "sites": [["Sr", "1a", 0, 0, 0], ["Ca", "2g", 0, 0, 0.2068], ["Ca", "2g", 0, 0, 0.4019], ["Zn", "1d", 0.5, 0.5, 0.5], ["Zn", "2h", 0.5, 0.5, 0.1129], ["Zn", "2h", 0.5, 0.5, 0.3039]], "relaxed_in": "r²SCAN", "starting_structure": "a calculated one from the Alexandria database"}, "values": {"plasma_frequency_eV": 5.41, "rms_fermi_velocity_1e5_m_per_s": 6.82, "resistivity_times_mean_free_path_1e-16_ohm_m2": 12.4, "lowest_plasma_frequency_eV": 4.79, "highest_plasma_frequency_eV": 5.69, "resistivity_times_mean_free_path_along_best_axis_1e-16_ohm_m2": 11.2, "resistivity_times_mean_free_path_along_worst_axis_1e-16_ohm_m2": 15.6}, "ground_state": {"method": "r²SCAN", "program": "dft", "energy_above_hull_meV_per_atom": 35, "magnetic_order": "none"}, "notes_on_the_results": {"notes": ["The plasma frequency is 5.69 eV in the ab plane and 4.79 along c, with a root mean square of 5.41. On their own k-mesh, these sums have 0.61 states per eV and atom at the Fermi level.", "The resistivity times λ is 11.2 × 10⁻¹⁶ Ω m² in the ab plane and 15.6 along c, with a harmonic mean of 12.4."]}, "run_times": {"this_property": ["r²SCAN single point with band energies (10 atoms, 256 k-points, bands at 45 k-points): 22 s on 4 vCPUs (AMD EPYC).", "r²SCAN single point with band energies, 8 runs (10 atoms, 256 k-points): from 10 s (bands at 102 k-points) to 32 s (bands at 1,368 k-points) on 16 vCPUs, summing to 2.5 min.", "BoltzTraP2, band interpolation and Boltzmann transport, 5 runs (10 atoms, 11 bands): from 16 s (45 irreducible k-points) to 26 s (1,368 irreducible k-points) on 4 vCPUs (AMD EPYC), summing to 99 s.", "Together these used 47 vCPU-minutes."]}}